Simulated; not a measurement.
{"step": "CH3O* → HCHO* + H*", "face": "C49-TiSi₂(021)", "about": "Part of a network of reactions for the thermal atomic layer deposition of TiSi2 on itself. The slab was cut from the crystal at rev-vdW-DF2's lattice (a = 3.537, b = 13.585, c = 3.572 Å), and is 8.6 Å thick, with its lowest 56% of atoms held and Si outermost. In rev-vdW-DF2 it had the lowest surface energy, by only 0.1%, of 34 endings of 9 low-index faces that aren't polar, each in its smallest cell, at chemical potentials midway between those of the film's equilibria with its two neighbouring solids. In rev-vdW-DF2's tests of this slab with Cl, CO and an adatom, a finer k-mesh than the energies' moved an energy of adsorption by up to 0.010 eV (0.7%), a wider cell (where the site was the same) by 0.01 eV (0.8%), and more held layers by 0.04 eV (3.3%), where the percentages are of those energies' mean size. By rev-vdW-DF2's static energies this ending would take up more Si even at the film's Si-poor limit, so a lone fragment here binds to a face that would probably be partly covered. The solid TiSi2 of a cycle's reactions is the usual form, against which this one's static energy is -0.015 eV an atom in rev-vdW-DF2. The film is taken to be this form of the crystal, though it may grow in another, or be amorphous.", "method": "Plane-wave PAW DFT in our DFT code. rev-vdW-DF2 made the structures and vibrations, from starts that learned potentials proposed, and r²SCAN+rVV10, optB88-vdW and RPBE are single points on those structures. optB88-vdW is close kin to rev-vdW-DF2, so their agreement shows little, and RPBE has no dispersion, so it binds large fragments too weakly. A star marks what is adsorbed. Each fragment is alone in its cell on a clean face, where a film that grows is crowded and rough. Energies are electronic, with no zero-point energy unless they say so. The slab is Ti30Si60, with its lowest 50 atoms held, in a cell of 1.36 nm² by 25 Å, with a dipole correction. Its k-mesh is 2×2 shifted for structures and 3×3 for energies, which are extrapolated from a Gaussian smearing of 0.2 eV. Each energy had a search for lower electronic states. rev-vdW-DF2's also tested for a magnet, and the other methods have spin only where it found one. Wavenumbers are with the slab held still, so by the reduced mass the stretch of a bond to one of its atoms is too low, by up to about half where that atom is much the lighter. Reactants and products are each at their lowest found, and apart, from runs that aren't among those timed here. Atoms count as bonded within 1.22 times the sum of their covalent radii plus 0.1 Å, and hollows of different stacking aren't told apart.", "search": "The learned potential PET-MAD began 18 scans and 40 guesses with the bonds half made, and refined the lowest, which it also tried at 24 other places. Another learned potential climbed from 32 copies of the lowest tops. DFT tried 3 of the lowest paths, and a lower one may exist. Moves between sites and conformers are taken to be faster than the step. One calculator jumped between all these structures, which is the likely cause of any warning on its trajectory's energy.", "known_errors": ["Against 15 barriers of small molecules on Ru, Rh, Ir and NiAl, derived from measurements (three are those of functionals that match molecular beams, one of them RPBE), the mean absolute error was 0.41 eV (46% of the mean size) in rev-vdW-DF2, 0.50 (55%) in r²SCAN+rVV10, 0.35 (39%) in optB88-vdW and 0.16 (18%) in RPBE. On average rev-vdW-DF2 put the 7 from the gas 0.56 eV (77%) too low, the 5 splittings on the surface 0.29 eV (31%) too low and the 3 recombinations 0.28 eV (22%) too high. In rev-vdW-DF2, 29 differences between them of over 0.2 eV (0.87 on average) were 58% off, and 86% had the right sign. So rev-vdW-DF2 missed our pass mark (0.2 eV and 25%, with differences under 50% off and 85% right in sign). RPBE met it. Trends between faces are barely tested. No measured case had a halogen, a precursor or a large ligand, or was on Mo or a silicide.", "A random 162 steps were searched again on PET-MAD alone, about three times as hard and from another seed. In rev-vdW-DF2 its top was over 0.1 eV lower (about 14% of a typical barrier) in 24, and that much higher in 11. Only 10 of the lower ones were converged saddles that lead to the products, and those were at most 0.5 eV lower.", "As a test of the program alone, VASP made r²SCAN+rVV10 single points on the same structures for 1099 steps of smaller fragments without spin. Its barriers differed from our DFT code's by a mean 0.004 eV (0.6% of their mean size), and by at most 0.03."], "outcome": "The top is a saddle that was converged on DFT's forces, with a negative curvature along its mode. DFT relaxations from its two sides gave the structures before and after it. Those could stop at 0.05 eV/Å, so either may be a shelf and no true minimum.", "top_above_the_reactants_eV": {"rev-vdW-DF2": 1.68, "r²SCAN+rVV10": 1.79, "optB88-vdW": 1.73, "RPBE": 1.88, "range": "0.20 eV, 11% of their mean size (0.11 eV without RPBE)"}, "reaction_energy_eV": {"rev-vdW-DF2": 0.4, "r²SCAN+rVV10": 0.37, "optB88-vdW": 0.39, "RPBE": 0.57, "range": "0.20 eV, 46% of their mean size (0.03 eV without RPBE)", "signs": "agree"}, "rates": {"about": "By transition-state theory, at kT/h over the highest in free energy of the top and the two sides, with no tunnelling, diffusion or count of equivalent paths. Where two fragments meet, a constant is per site, and is to be multiplied by both coverages. The adsorbate's atoms vibrate harmonically on a rigid slab, with imaginary modes and those under 50 cm⁻¹ raised to that, which understates the entropy of what is loosely bound.", "°C": [200, 300, 400], "forward": {"rev-vdW-DF2_zero_point_change_to_the_top_eV": -0.17, "rev-vdW-DF2_prefactor_over_the_top_at_300_°C_per_s": "5.7e+11", "log10_rate_constant_per_s": {"rev-vdW-DF2": [-4.3, -1.5, 0.5], "r²SCAN+rVV10": [-5.5, -2.5, -0.4], "optB88-vdW": [-4.9, -1.9, 0.1], "RPBE": [-6.5, -3.3, -1.1], "range": [2.2, 1.8, 1.6], "range_without_RPBE": [1.2, 1.0, 0.9]}}, "backward": {"rev-vdW-DF2_zero_point_change_to_the_top_eV": -0.04, "rev-vdW-DF2_prefactor_over_the_top_at_300_°C_per_s": "1.1e+13", "log10_rate_constant_per_s": {"rev-vdW-DF2": [-0.1, 2.2, 3.8], "r²SCAN+rVV10": [-1.7, 0.9, 2.7], "optB88-vdW": [-0.8, 1.7, 3.4], "RPBE": [-0.6, 1.9, 3.5], "range": [1.6, 1.3, 1.1], "range_without_RPBE": [1.6, 1.3, 1.1]}}}, "in_rev-vdW-DF2": {"apart": {"CH3O*": "O to 1 Si and 1 Ti", "HCHO*": "C to 1 Si; O to 2 Ti", "H*": "H to 1 Si"}, "along_the_path": {"before": {"eV_against_the_top_on_the_structures_mesh": -1.41, "parting_C1–H3_Å": 1.1, "bonded": "O to 1 Si and 2 Ti"}, "top": {"eV_against_the_top_on_the_structures_mesh": 0.0, "parting_C1–H3_Å": 1.59, "bonded": "C to 1 Ti; H to 1 Si and 1 Ti; O to 1 Si and 1 Ti"}, "after": {"eV_against_the_top_on_the_structures_mesh": -0.39, "parting_C1–H3_Å": 2.59, "bonded": "C to 1 Ti; H to 1 Si; O to 1 Si and 1 Ti"}}, "at_the_top": {"bonds_to_the_slab_Å": {"C1–Ti(s)": [2.4], "H3–Si(s)": [1.71], "H3–Ti(s)": [1.89], "O5–Si(s)": [1.75], "O5–Ti(s)": [2.2]}, "own_bonds_Å": {"C1–H2": 1.1, "C1–H4": 1.1, "C1–O5": 1.46}, "bader_charge_e": -1.44, "bader_charges_e": {"C1": 0.13, "H2": 0.03, "H3": -0.31, "H4": 0.03, "O5": -1.32}, "work_function_eV": {"clean": 4.95, "with_it": 4.75}, "d_band_centre_of_the_bonded_atoms_when_clean_eV": 1.01, "largest_move_of_a_slab_atom_Å": 0.54, "wavenumbers_cm-1": "753i 167 215 286 362 485 685 836 934 1148 1188 1390 1439 2924 2993", "structure_Å": "C1 0.00 0.00 1.16; H2 -0.88 -0.40 1.69; H3 -0.08 -1.43 0.46; H4 0.85 0.04 1.86; O5 -0.37 1.36 0.77; Ti(s) 0.93 -0.68 -0.95; Si(s) -0.77 -2.71 -0.43; Ti(s) -1.69 1.69 -0.96; Si(s) 0.93 2.28 0.07"}}, "notes_on_the_results": {"doubts": ["HCHO* moves an atom of the slab by 1.04 Å, so it doesn't simply lie on the face as that was cut."]}, "run_times": ["a search for a fragment's poses with the learned potential PET-MAD (95 atoms): 226 s on 16 vCPUs (AMD EPYC).", "a search for a step's saddles with the learned potential PET-MAD (95 atoms): 1,084 s on 16 vCPUs (AMD EPYC).", "rev-vdW-DF2 search for a saddle and its ends in our DFT code, with the learned potential PET-MAD choosing the steps (95 atoms): 1,019 s on 16 vCPUs (AMD EPYC).", "rev-vdW-DF2 relaxation of a slab in our DFT code (90 atoms): 52 s on 16 vCPUs (Intel Xeon).", "rev-vdW-DF2 single point on a slab in our DFT code, with a search for lower electronic states, 3 runs (90 to 95 atoms): 31 to 851 s each on 16 vCPUs (AMD EPYC, Intel Xeon).", "r²SCAN+rVV10 single point on a slab in our DFT code, with a search for lower electronic states, 2 runs (90 to 95 atoms): 119 to 182 s each on 16 vCPUs (AMD EPYC).", "optB88-vdW single point on a slab in our DFT code, with a search for lower electronic states, 2 runs (90 to 95 atoms): 33 to 59 s each on 16 vCPUs (AMD EPYC).", "RPBE single point on a slab in our DFT code, with a search for lower electronic states, 2 runs (90 to 95 atoms): 44 to 67 s each on 16 vCPUs (AMD EPYC).", "searches for saddles and their ends with a learned potential, and not DFT (95 atoms): 20 s on one shared H100.", "rev-vdW-DF2 force constants of an adsorbate by finite differences in our DFT code (95 atoms): 1,641 s on 16 vCPUs (Intel Xeon)."]}